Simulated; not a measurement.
{"formula": "C", "space_group": "Fd-3m", "property": "a first look at the mean thermal expansion and, from orthorhombic up, each axis's", "method": {"name": "quasi-harmonic phonons in a learned potential, starting from the crystal as relaxed in r²SCAN", "program": "the learned potential PET-OMAD", "settings": {"potential": "PET-OMAD"}, "run_in": "PET-OMAD", "by_quantity": ["bulk modulus: PET-OMAD, Reuss's bound at 300 K, on a structure that the potential relaxed and DFT didn't", "Grüneisen parameter, linear thermal expansion: PET-OMAD, quasi-harmonic to first order, on a structure that the potential relaxed and DFT didn't, at 300 K", "heat capacity: PET-OMAD, quasi-harmonic to first order, at constant pressure, on a structure that the potential relaxed and DFT didn't, at 300 K", "mean linear thermal expansion: PET-OMAD, quasi-harmonic to first order, on a structure that the potential relaxed and DFT didn't"], "in_general": "The potential, not DFT, relaxes the crystal, whose phonons are calculated with it pulled and pushed. Grüneisen's relation gives the expansion, at the volume of 0 K. A potential's phonons can change erratically with strain. Which axis expands most is often wrong. The potential gives the forces and stresses. Our own scripts relax the crystal and take its compliance and force constants by finite differences, phonopy interpolates those, and the scripts sum over the modes.", "caveats": ["This first-order formula was chosen here over the full quasi-harmonic one because it matched measured expansions better, and this crystal may have been among those compared."]}, "structure": {"origin_choice": 2, "cell": {"a": 3.56}, "sites": [["C", "8a", 0.125, 0.125, 0.125]], "relaxed_in": "r²SCAN", "starting_structure": "a measured one from the Crystallography Open Database"}, "values": {"mean_linear_thermal_expansion_at_300_K_by_a_learned_potential_in_10⁻⁶/K": 1.5, "mean_linear_thermal_expansion_from_300_to_1000_K_by_a_learned_potential_in_10⁻⁶/K": 3.9, "mean_Grüneisen_parameter_at_300_K_by_a_learned_potential": 0.92, "thermal_pressure_coefficient_at_300_K_by_a_learned_potential_in_MPa/K": 1.81, "Reuss_bulk_modulus_at_300_K_by_a_learned_potential_in_GPa": "407.2 (and 425.2 at 0 K without vibrations)", "heat_capacity_at_constant_pressure_at_300_K_by_a_learned_potential_in_J/(K·mol_of_atoms)": 6.7, "thermal_expansion_along_a_at_300_K_by_a_learned_potential_in_10⁻⁶/K": 1.5, "thermal_expansion_along_b_at_300_K_by_a_learned_potential_in_10⁻⁶/K": 1.5, "thermal_expansion_along_c_at_300_K_by_a_learned_potential_in_10⁻⁶/K": 1.5}, "notes_on_the_results": {"notes": ["Thermal expansion, quasi-harmonic to first order, in the learned potential PET-OMAD, which learned PBEsol. The potential itself relaxed the crystal, to 5.61 Å³ per atom, and every value here is for that structure, which DFT didn't relax. The phonons are on a dense mesh, with the crystal pulled and pushed a little. It leaves out electrons, spins, defects, melting and other changes of phase, and any anharmonicity beyond the modes' shift with strain.", "At 300 K the mean linear coefficient is 1.5 × 10⁻⁶/K. The mean coefficient is 0.1 at 100 K, 0.5 at 200 K, 2.5 at 400 K, 3.3 at 500 K, 4.4 at 700 K, 5.2 at 1000 K and 5.5 at 1300 K, and averages 3.9 from 300 to 1000 K. The modes and the stiffness are kept as at 0 K, so a real crystal's coefficient usually rises further when hot.", "At 300 K the coefficient is the mean Grüneisen parameter, 0.92, times the heat capacity, 1.97 J/(K cm³), over three times the bulk modulus, 407.7 GPa by Reuss's bound, all at the volume that zero-point motion gives at 0 K. The first two multiply to the thermal pressure coefficient, by which the pressure rises at fixed volume: 1.81 MPa/K.", "The lowest third of the modes, at 621 cm⁻¹ on average, have a Grüneisen parameter of 0.79, and add 0.8 × 10⁻⁶/K to the mean coefficient. For the middle third (1005 cm⁻¹) those are 1.15 and 0.4, and for the highest (1196 cm⁻¹) 1.14 and 0.2.", "Zero-point motion changes the static crystal's volume by +1.28%, and warming to 300 K by a further +0.04%. That takes the bulk modulus from the static crystal's 425.2 GPa to 407.2. The heat capacity at 300 K is 6.7 J/(K·mol of atoms) at constant volume, and 6.7 at constant pressure."]}, "run_times": {"this_calculation": ["The learned potential PET-OMAD, relaxation (2 atoms): 11 s on 4 vCPUs (AMD EPYC).", "The learned potential PET-OMAD, relaxation, and quasi-harmonic phonons in supercells (2-atom unit cell): 43 s on 4 vCPUs (AMD EPYC).", "Together these used 3.6 vCPU-minutes."]}}